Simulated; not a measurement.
{"formula": "C12H8CoN2O6", "space_group": "C2/c", "property": "electric field gradients and quadrupole couplings", "method": {"name": "r²SCAN+rVV10", "program": "dft", "known_error": "In our tests on 74 crystals, none a known magnet or with a U, 83 quadrupole couplings lay typically 10% from the measured ones, but small ones can be far off, and in four salts with nearly degenerate d orbitals Fe's Mössbauer splittings were mostly 1.6 to 3 times too large."}, "notes": ["The gradients are for atoms at rest. Vzz is the tensor's principal value of largest size. A coupling is the size of eQVzz/h, for the isotope's tabulated quadrupole moment Q (Stone, IAEA, INDC(NDS)-0833, 2021). A site's number counts its element's sites in the structure's order.", "The gradients are those of the magnetic state, whose order, uneven filling of the orbitals or slight distortion can give a site a gradient or an asymmetry that the structure's symmetry forbids. Where it makes a site's atoms differ, the largest is given. An NQR line leaves out the hyperfine field of that order, which would split it.", "Our tests had no ²H, and no ¹⁴N in a molecule. Where water or a CH₃, NH₃ or NH₄ group turns, a measured coupling is an average, and can be far smaller.", "The remaining notes are on the crystal's structure and ground state.", "Without a U, the gap in r²SCAN+rVV10 of a compound with moments on an open d shell can be several times too narrow.", "r²SCAN+rVV10 can choose the wrong magnetic order, or give one to a crystal that really has none."], "values": {"sites": {"N": {"Vzz_1e21_V_per_m2": 4.42, "asymmetry": 0.3, "isotope": "14N", "quadrupole_coupling_size_MHz": 2.18, "highest_NQR_line_MHz": 1.8}, "H1": {"Vzz_1e21_V_per_m2": 2.88, "asymmetry": 0.08, "isotope": "2H", "quadrupole_coupling_size_MHz": 0.199, "highest_NQR_line_MHz": 0.153}, "H2": {"Vzz_1e21_V_per_m2": 2.67, "asymmetry": 0.08, "isotope": "2H", "quadrupole_coupling_size_MHz": 0.185, "highest_NQR_line_MHz": 0.142}, "H3": {"Vzz_1e21_V_per_m2": 2.72, "asymmetry": 0.07, "isotope": "2H", "quadrupole_coupling_size_MHz": 0.188, "highest_NQR_line_MHz": 0.144}, "H4": {"Vzz_1e21_V_per_m2": 2.81, "asymmetry": 0.07, "isotope": "2H", "quadrupole_coupling_size_MHz": 0.194, "highest_NQR_line_MHz": 0.149}, "Co": {"Vzz_1e21_V_per_m2": -10.5, "asymmetry": 0.31, "Vzz_axis": "along b", "isotope": "59Co", "quadrupole_coupling_size_MHz": 106, "highest_NQR_line_MHz": 22.6}, "C1": {"Vzz_1e21_V_per_m2": 3.55, "asymmetry": 0.3}, "C2": {"Vzz_1e21_V_per_m2": -2.98, "asymmetry": 0.19}, "C3": {"Vzz_1e21_V_per_m2": 3.17, "asymmetry": 0.29}, "C4": {"Vzz_1e21_V_per_m2": 2.8, "asymmetry": 0.32}, "C5": {"Vzz_1e21_V_per_m2": -3.06, "asymmetry": 0.22}, "C6": {"Vzz_1e21_V_per_m2": 3.17, "asymmetry": 0.24}, "O1": {"Vzz_1e21_V_per_m2": -11.0, "asymmetry": 0.7, "isotope": "17O", "quadrupole_coupling_size_MHz": 6.84, "highest_NQR_line_MHz": 1.9}, "O2": {"Vzz_1e21_V_per_m2": -11.3, "asymmetry": 0.54, "isotope": "17O", "quadrupole_coupling_size_MHz": 7.0, "highest_NQR_line_MHz": 2.0}, "O3": {"Vzz_1e21_V_per_m2": 25.9, "asymmetry": 0.48, "isotope": "17O", "quadrupole_coupling_size_MHz": 16.0, "highest_NQR_line_MHz": 4.61}}}, "structure": {"cell": {"a": 13.872, "b": 5.447, "c": 15.014, "beta": 95.16}, "sites": [["N", "8f", 0.1619, 0.2509, 0.3695], ["H", "8f", 0.0691, 0.3268, 0.4655], ["H", "8f", 0.1245, 0.0231, 0.0614], ["H", "8f", 0.1752, 0.305, 0.1351], ["H", "8f", 0.2413, 0.3417, 0.7222], ["Co", "4e", 0, 0.4241, 0.25], ["C", "8f", 0.0273, 0.0802, 0.7075], ["C", "8f", 0.1246, 0.2013, 0.4479], ["C", "8f", 0.1574, 0.0054, 0.4994], ["C", "8f", 0.231, 0.147, 0.9724], ["C", "8f", 0.232, 0.1062, 0.3405], ["C", "8f", 0.2328, 0.4097, 0.1093], ["O", "8f", 0.0473, 0.128, 0.1772], ["O", "8f", 0.0473, 0.2834, 0.6751], ["O", "8f", 0.1308, 0.4434, 0.3223]], "relaxed_in": "r²SCAN+rVV10", "starting_structure": "a measured one from the Crystallography Open Database"}, "ground_state": {"method": "r²SCAN+rVV10", "program": "dft", "energy_above_hull_meV_per_atom": 314, "magnetic_order": "antiferromagnetic"}, "notes_on_the_results": {"notes": ["By Löwdin's projections, Co's d orbitals hold 7.27 electrons, and dxy + dx²−y² − (dxz + dyz)/2 − dz² is −0.34, with z along the axis of Vzz. These counts move charge from anions to cations, so they compare only between sites with like neighbours, and to about 0.03 electron. A positive imbalance makes Vzz more positive, but uneven p orbitals, which aren't counted, often outweigh it."]}, "run_times": {"this_property": ["r²SCAN+rVV10 single point with electric field gradients (116 atoms, 48 k-points, spin-polarised): 8.1 min on 16 vCPUs (AMD EPYC).", "r²SCAN+rVV10 single point (116 atoms, 48 k-points, spin-polarised): 9.9 min on 16 vCPUs (AMD EPYC).", "Together these used 4.8 vCPU-hours."]}}